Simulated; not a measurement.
{"formula": "MgCd7O8", "space_group": "P3m1", "property": "point defect", "of": {"defect": "interstitial Cd"}, "method": {"name": "r²SCAN supercell at one k-point, searched from several starting structures in PBEsol, relaxed in VASP, given its energies by single points in our DFT code, corrected for its size, and set against HSE06's band edges", "program": "VASP 6.6.1 for the supercells' structures, with our DFT code for their energies, our DFT code for the band edges and the permittivity, and pydefect 0.10.1 for the correction", "known_error": "This sort of defect wasn't checked systematically, but donors' levels deeper than 0.1 eV were 0.4 eV from measured ones on average, and anion vacancies' 0.6 eV; formation energies were 0.5 eV off for Schottky and Frenkel pairs, nearly all in halides, and a like calculation of neutral oxygen vacancies was 0.8 eV off. All those tests but the oxygen vacancies' had VASP's energies for the supercells, and not our DFT code's. The cells weren't relaxed again in our DFT code, which would usually change the energies only slightly."}, "notes": ["Only its likeliest places were calculated, so a lower one may have been missed. Only the nearest neighbours are listed, so longer bonds may be left out.", "The remaining notes are on the crystal's structure and ground state.", "The gap of an oxide of Zn, Cd, In or tetravalent Sn in r²SCAN is often half the real one."], "caution": "Some of these results are doubtful; see the notes after them.", "values": {"host_band_gap_eV": 1.46, "stable_charges": [2, 1, 0], "further_charges_may_be_stable": true, "transition_levels": [{"charges": "+2/+1", "above_valence_band_eV": 1.38, "below_conduction_band_eV": 0.08, "kind": "shallow donor"}, {"charges": "+1/0", "above_valence_band_eV": 1.44, "below_conduction_band_eV": 0.02, "kind": "shallow donor"}], "formation_energy_with_fermi_level_at_valence_band_top_eV": {"+2": -2.37, "+1": -0.99, "0": 0.45}, "formation_energy_with_fermi_level_in_mid_gap_eV": -0.91, "growth_for_these_energies": {"favours_the_defect": "most", "chemical_potentials_from_elements_at_0_K_eV": {"Cd": 0.0}, "in_equilibrium_with": ["the phases into which the crystal would decompose, in its place", "elemental Cd"]}, "opposite_growth": {"chemical_potentials_from_elements_at_0_K_eV": {"Cd": -1.41}, "in_equilibrium_with": ["the phases into which the crystal would decompose, in its place", "O₂ gas at 1000 K and 1 bar", "solid CdO from the Materials Project"], "adds_to_formation_energy_eV": 1.41}}, "structure": {"cell": {"a": 7.184, "c": 5.597}, "sites": [["Mg", "1a", 0, 0, 0], ["Cd", "1b", "1/3", "2/3", 0.4919], ["Cd", "3d", 0.5026, 0.4974, 0.9916], ["Cd", "3d", 0.8376, 0.1624, 0.498], ["O", "1a", 0, 0, 0.3512], ["O", "1b", "1/3", "2/3", 0.8873], ["O", "3d", 0.5019, 0.4981, 0.3877], ["O", "3d", 0.8464, 0.1536, 0.8947]], "relaxed_in": "r²SCAN", "starting_structure": "a calculated one, made by putting other elements into a structure from the Materials Project or the Crystallography Open Database and relaxing it with the learned potential PET-OMat"}, "ground_state": {"method": "r²SCAN", "program": "our DFT code", "energy_above_hull_meV_per_atom": 89, "magnetic_order": "none"}, "notes_on_the_results": {"notes": ["Charges from +2 to 0 were calculated, in a supercell of 96 atoms whose images lie 11.2 Å apart. There, at one mean-value k-point, away from Γ, VASP relaxed six defect structures with PBEsol, and then, with r²SCAN, the best at each charge that the defect held. A relaxation stops, often at its first step in the second functional, once it is predicted to gain under 4 meV more in the first or 8 meV in the second, and that gain is counted. One that runs out of steps may have up to 50 meV left. The size correction (after Kumagai and Oba) uses a static permittivity of 9.7 to 11.0 by axis, from our DFT code's perturbation theory with r²SCAN. That functional gives this crystal a direct gap of only 0.51 eV, so the permittivity is a rough one, from a coarse k-mesh that avoids the points of high symmetry.", "Aligned by the mean electrostatic potential, HSE06's valence-band top lies 0.67 eV below r²SCAN's, and its conduction-band bottom 0.30 eV above r²SCAN's, whose gap is 0.49 eV with the supercell's settings. Unless it is said below, a deep level stays put while those edges move, so its depth changes by that edge's shift.", "The formation energies and levels are from single points in our DFT code with r²SCAN, at the same k-point, on the structures that VASP relaxed: the perfect cell's and the defect's at a charge of +2. The elements' energies are our DFT code's too, as the chemical potentials are. The structures, the spins, the orbitals that decide which states count and the band masses are VASP's. So are r²SCAN's own gap and band edges above.", "The level (+2/+1) is shallow: no deeper state of its electron was found by a search that began in PBEsol, and a hydrogen-like model with a calculated band mass of 0.15 free-electron masses binds it by roughly 0.079 eV. The level (+1/0) is shallow: no deeper state of its electron was found by a search that began in PBEsol, and a hydrogen-like model with a calculated band mass of 0.15 free-electron masses binds it by roughly 0.02 eV.", "At a charge of +2, it has 6 O at 2.25 to 2.44 Å, 1 Mg at 2.63 Å and 2 Cd at 2.71 Å.", "These energies put the crystal 89 meV per atom above its competing phases of other formulas, so it is taken as level with them, which narrows the chemical potentials' range or fixes them.", "No run was made at a negative charge, since the search stops where PBEsol shows no level of the defect's own for more electrons, so such a state isn't ruled out.", "O₂ is taken as no richer than at 1000 K and 1 bar, and all else is at 0 K. With the Fermi level less than 1.19 eV above the valence-band top its energy is below zero, so it would form until it had pushed the Fermi level back. No growth is in equilibrium with so unstable a crystal. Its own atoms' chemical potentials are on average 0.09 eV higher than those that are used, and one element's may be many times that, which would shift the formation energies, but not the levels."]}, "run_times": {"this_property": ["Our DFT code, r²SCAN single point (16 atoms, 48 k-points): 10 s on 4 vCPUs (Intel Xeon).", "Our DFT code, HSE06 single point (16 atoms, 80 k-points): 66 s on 16 vCPUs (AMD EPYC).", "Our DFT code, r²SCAN single point with band energies (16 atoms, 96 k-points, bands at 4 k-points): 20 s on 4 vCPUs (AMD EPYC).", "Our DFT code, r²SCAN DFPT permittivity and Born charges with their ground state (16 atoms, 36 k-points): 3.5 min on 16 vCPUs (AMD EPYC).", "Our DFT code, r²SCAN DFPT Γ-point phonons with their ground state (16 atoms, 36 k-points): 27 min on 16 vCPUs (AMD EPYC).", "pydefect, finite-size charge corrections, 5 runs: 2 to 3 s each on 4 vCPUs (AMD EPYC), summing to 12 s.", "Our DFT code, r²SCAN single point, 2 runs (1 k-point): 66 s (96 atoms) and 2.2 min (97 atoms, charged cell) on 4 vCPUs (Intel Xeon).", "Its runs, timed or not, include those on the perfect crystal, and any on an element, but not those behind its hull of competing phases."]}}